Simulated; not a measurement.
{"property": "XPS core-level shifts at a defect", "host": "α-Al₂O₃", "formula": "Al2O3", "space_group": "R-3c", "defect": "Hf on a site of Al next to an interstitial H", "symbol": "Hf_Al–H_i(0)", "charge": 0, "series": ["Core-level shifts of Hf in α-Al₂O₃", "Core-level shifts of the host's atoms around a guest on a site of Al next to an interstitial H in α-Al₂O₃"], "method": "Every value is calculated by DFT, and not measured, in the plane-wave PAW program VASP 6.6.1. The cell has 190 sites, on a lattice from r²SCAN in our DFT code, with one mean-value k-point, a cutoff of 410 eV and the PAW files Al_GW, H, Hf_sv_GW and O. The start is the lowest state of this charge in an earlier search of many sites, shapes and spins, in r²SCAN and HSE06. Its relaxation is in the meta-GGA r²SCAN, as a closed shell. That state's bonds, charges and core levels are used to choose at most three atoms, within 5.5 Å of the defect. On that structure, r²SCAN, the screened hybrid HSE06 and the GGA PBEsol give each one's binding energy as the difference of two total energies (ΔSCF), without and with a whole core hole. Its electron leaves the cell, the valence electrons relax, and the atoms and the other core electrons are held. The hole has no spin, and there is no spin–orbit coupling. Such an energy holds a constant of the PAW file, so only its shift is given, from a reference in the same supercell. Our own code aligns each cell with the perfect one by its far atoms' core levels, and takes out the potential of a charged defect's images, as Kumagai and Oba's point charges (Phys. Rev. B 89, 195205) in the crystal's calculated static permittivity. Bader charges are from critic2, with the smooth valence density summed in the whole density's basins, so they can differ from all-electron ones. The warm-ups start from neutral atoms' density, which in a charged cell draws a harmless warning from VASP's mixer (BRMIX).", "definitions": "A positive shift is to a higher binding energy. It's that between two peaks of one sample, with one Fermi level, in the limit of few defects. A defect that moves the Fermi level also moves all the peaks together, which isn't counted. A charged defect's own potential is counted, with no screening by free carriers or by a nearby defect of the other sign. The initial-state part is from the Kohn–Sham core level in the ground state, and the screening part is the rest, which is negative where the electrons screen the hole better than at the reference. The final state is the one that an SCF with a closed shell reached, and there are no satellites, widths or intensities. Few atoms lie beside a dilute defect, so a shift doesn't show that its peak could be seen. A small v is a vacancy.", "lab_check": "This method missed its lab check, whose mark was a mean miss of 25%. On 36 shifts of a host's atom with one or two known bonds changed, r²SCAN's mean miss was 0.63 eV, or 56% of the measured shifts' mean size (59% in HSE06 and 52% in PBEsol). Of the 34 that were measured at 0.3 eV or more, it gave 33 the right sign and 1 almost no shift, but it gave the smaller shift of Si–H in silicon the wrong sign. All are lines of O, C, Si, Ge or As, so no metal's line was checked, and none was measured at a lone defect in a bulk crystal. They are of the same bond at a surface, at an interface or in a film, where its strain, screening and charge differ. Our shift was too large in 13 of the 14 where our defect was charged (mostly O–H), and too small in 15 of the 22 where it was neutral. On 6 shifts between two forms of a guest, mostly in heavily doped or implanted samples, r²SCAN's mean miss was 2.55 eV (89%), with every sign right. Most of that miss is from two shifts in SiO₂ between forms of opposite charge, which it made about 2.5 times too large.", "known_error": "In our tests in r²SCAN, a cell about twice as large moved 35 shifts at 16 charged defects by a mean 0.02 eV (1.5% of their mean size) and at most 0.08, and 12 shifts at 6 neutral ones by a mean 0.04 eV (6%) and at most 0.15, at a deep defect in silicon. A cutoff of 600 eV with harder PAW files for the light elements moved 20 shifts by a mean 0.01 eV (0.7%). Like atoms' core levels in the perfect cells differ by up to 0.04 eV, and mostly by under 0.01, so a shift of under 0.1 eV means little. Searching 61 defects again, with three times the random moves, found a lower state at 7 of their 183 stable charges (4%).", "notes": ["H has no core level.", "In our tests on a few gas molecules, this PAW file for Hf, with its frozen core, made Hf 4f shifts from the HfO₂ molecule's line about 0.3 eV (19%) larger than all-electron ΔSCF's in PySCF.", "In our tests on a few gas molecules, the frozen core of this PAW file for Al put two Al 2p shifts a mean 0.15 eV (12%) off all-electron ΔSCF's in PySCF."], "lines": [{"line": "Hf 4f", "atom": "Hf2", "which": "the defect's own Hf", "neighbours_in_r²SCAN": "1 H at 1.73 Å and 6 O at 2.01 to 2.18 Å", "Bader_charge_in_r²SCAN_e": 2.45, "against": "the line of Hf_Al(+1) in the same crystal", "shift_eV": {"r²SCAN": -1.58, "HSE06": -1.62, "PBEsol": -1.51}, "agreement_between_methods": "The three methods agree on the sign. They span 0.11 eV, or 7% of their mean size.", "parts_in_r²SCAN_eV": {"initial_state": -1.4, "screening": -0.18}, "alignment_and_images_included_in_r²SCAN_eV": -0.32, "reference_sites_in_r²SCAN": [{"neighbours": "6 O at 1.97 to 2.12 Å", "Bader_charge_e": 2.6}], "shift_in_r²SCAN_in_a_cell_of_380_sites_eV": -1.6}, {"line": "O 1s", "atom": "O6", "which": "the O whose bonds the defect changes most, or one of several such, which is on or near a site of its own, 2.0 Å from the nearest part of the defect", "neighbours_in_r²SCAN": "3 Al at 1.85 to 1.94 Å and 1 Hf at 2.01 Å", "Bader_charge_in_r²SCAN_e": -1.55, "against": "the line of O in the perfect crystal", "shift_eV": {"r²SCAN": 0.02, "HSE06": 0.05, "PBEsol": 0.03}, "agreement_between_methods": "The three methods agree that it's within 0.1 eV of zero. They span 0.03 eV.", "parts_in_r²SCAN_eV": {"initial_state": 0.22, "screening": -0.2}, "alignment_and_images_included_in_r²SCAN_eV": 0.11, "reference_sites_in_r²SCAN": [{"neighbours": "4 Al at 1.86 to 1.97 Å", "Bader_charge_e": -1.67}], "shift_in_r²SCAN_in_a_cell_of_380_sites_eV": -0.02}, {"line": "Al 2p", "atom": "Al3", "which": "the Al whose bonds the defect changes most, or one of several such, which is on or near a site of its own, 1.8 Å from the nearest part of the defect", "neighbours_in_r²SCAN": "1 H at 1.77 Å and 6 O at 1.88 to 2.06 Å", "Bader_charge_in_r²SCAN_e": 2.51, "against": "the line of Al in the perfect crystal", "shift_eV": {"r²SCAN": 0.11, "HSE06": 0.14, "PBEsol": 0.08}, "agreement_between_methods": "The three methods don't settle the sign, as at least one is within 0.1 eV of zero. They span 0.06 eV, or 55% of their mean size.", "parts_in_r²SCAN_eV": {"initial_state": 0.25, "screening": -0.14}, "alignment_and_images_included_in_r²SCAN_eV": 0.11, "reference_sites_in_r²SCAN": [{"neighbours": "6 O at 1.86 to 1.97 Å", "Bader_charge_e": 2.51}], "shift_in_r²SCAN_in_a_cell_of_380_sites_eV": 0.09}], "structure_in_r²SCAN": {"shape": "One H lies between the sites, with 1 Hf at 1.73 Å, 1 Al at 1.77 Å and 3 O at 2.09 to 2.10 Å. One Hf lies on a 6-fold site of Al, with 1 H at 1.73 Å and 6 O at 2.01 to 2.18 Å. Those two atoms are 1.73 Å apart.", "largest_force_eV_per_Å": 0.03, "triplet_above_the_closed_shell_at_this_structure_and_k_point_eV": 4.7, "nearest_and_most_shifted_atoms": {"columns": "atom, x, y and z (Å from the defect's middle), Bader charge (e), and initial-state shift (eV; Al 2p, Hf 4f and O 1s) from its own site in the perfect crystal, or for one of the defect's own atoms from its reference", "rows": ["H1 0.000 0.000 -0.863 -0.55 –", "Hf2 0.000 0.000 0.863 +2.45 -1.40", "Al3 0.000 0.000 -2.637 +2.51 +0.25", "O4 0.863 -1.703 0.235 -1.55 +0.22", "O5 -1.906 0.105 0.235 -1.55 +0.22", "O6 1.045 1.599 0.235 -1.55 +0.22", "O7 -0.975 -1.476 -1.986 -1.67 -0.07", "O8 -0.790 1.583 -1.986 -1.67 -0.07", "O9 1.766 -0.106 -1.986 -1.67 -0.07", "O10 -0.789 1.296 2.427 -1.60 +0.15", "O11 1.517 0.036 2.428 -1.60 +0.15", "O12 -0.726 -1.331 2.428 -1.60 +0.15", "Al13 0.012 -2.802 -1.114 +2.51 +0.09", "Al14 -2.432 1.392 -1.113 +2.51 +0.09", "Al15 2.422 1.411 -1.113 +2.51 +0.09", "Al16 -2.446 -1.421 -0.666 +2.51 +0.08", "Al17 0.000 0.000 3.728 +2.51 +0.16", "O18 -1.649 2.627 0.227 -1.68 +0.16", "O19 -1.450 -2.741 0.227 -1.68 +0.16", "O20 3.100 0.115 0.227 -1.68 +0.16"]}, "references": {"Hf_Al(+1)": "One Hf lies on a 6-fold site of Al, with 6 O at 1.97 to 2.12 Å."}, "primitive_cell_Å": ["-4.7596 0.0000 0.0000", "2.3798 -4.1219 0.0000", "-2.3798 1.3740 4.3321"], "supercell_matrix": [[-2, -3, -1], [0, 2, -1], [3, 0, -1]], "nearest_image_Å": 12.7}, "run_times": ["r²SCAN relaxation in VASP, with core levels and a triplet's single point, 2 runs (190 to 191 atoms): 558 to 684 s each on 16 vCPUs (AMD EPYC).", "r²SCAN relaxation of the perfect cell in VASP, with core levels and Bader charges (190 atoms): 284 s on 16 vCPUs (AMD EPYC).", "r²SCAN single point in VASP, and its Bader charges in critic2, 3 runs (190 to 191 atoms): 226 to 267 s each on 16 vCPUs (AMD EPYC, Intel Xeon).", "r²SCAN single points without a core hole and with each, in VASP, from a semilocal warm-up, 4 runs (190 to 191 atoms): 305 to 994 s each on 16 vCPUs (AMD EPYC, Intel Xeon).", "HSE06 single point without a core hole, in VASP, from a semilocal warm-up, 3 runs (190 to 191 atoms): 979 to 1,500 s each on 16 vCPUs (AMD EPYC, Intel Xeon).", "HSE06 single point with a core hole, in VASP, from a semilocal warm-up, 6 runs (190 to 191 atoms): 1,090 to 1,509 s each on 16 vCPUs (AMD EPYC, Intel Xeon).", "PBEsol single points without a core hole and with each, in VASP, from a semilocal warm-up, 4 runs (190 to 191 atoms): 177 to 392 s each on 16 vCPUs (AMD EPYC).", "PBEsol single point without a core hole, in VASP, from a semilocal warm-up (190 atoms): 63 s on 16 vCPUs (Intel Xeon).", "r²SCAN relaxation in VASP, with core levels and a triplet's single point, 2 runs (380 to 381 atoms): 2,271 to 3,074 s each on 32 vCPUs (AMD EPYC, Intel Xeon).", "r²SCAN relaxation of the perfect cell in VASP, with core levels (380 atoms): 366 s on 32 vCPUs (Intel Xeon).", "r²SCAN single points without a core hole and with each, in VASP, from a semilocal warm-up, 4 runs (380 to 381 atoms): 511 to 1,747 s each on 32 vCPUs (AMD EPYC, Intel Xeon)."]}